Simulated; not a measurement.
{"material": "Sr(111) on Ta₂C(0001) (anti-CdI₂ structure)", "family": "metal films on conducting carbides and nitrides", "design": {"metal": "Sr(111)", "substrate": "Ta2C(0001)"}, "interface": "Sr(111) on Ta₂C(0001) (anti-CdI₂ structure)", "metal_structure": "fcc", "model": "A clean film on a clean face, at 0 K. It is strained to a common cell with at least six of its atoms to a layer, and never to a smaller one or a multiple of that, even where the two lattices match, so it usually meets the face at many different sites. The work of adhesion is the work to part them, or twice the metal's surface energy if that is less. The contact angle follows from it by the Young–Dupré equation.", "method": "r²SCAN+rVV10 with PAW at 450 eV, in the DFT code. The learned potential PET-MAD searched for the face's reconstruction and the film's placing, and DFT relaxed the lowest that it found, with the ceramic's lower half held and the film's outer layers rigid. There is no dipole correction. Each material's crystal and surface energy, and an insulator's band edges, were calculated once beforehand, and aren't among this design's timed runs.", "check_against_measurements": {"summary": "The work of adhesion was compared with published wetting, mostly read at second hand (Samsonov 1980, Xiao 1996, Nicholas 1998, Frage 2002, and others). Nearly all is of liquid drops, whose works were divided by 0.78, the median ratio of the liquids' measured tensions to the calculated surface energies. Only six pairs on these crystals were scored, too few for a verdict. Changes between Ag, Cu, Co and Ni on TiN were 0.89 J/m² off, against 1.68 for predicting none. The one change of substrate was 2.7 J/m² off, against a single doubtful angle for Co on ZrN, so the least change is supported only for a change of metal. On TiN and TiC, Ag, Cu, Co and Sn came out 0.5 to 1.2 J/m² too high. Pairs that reacted in the laboratory or were disputed were left out, though some are allowed here, such as Co on TiC. The angle was not scored, and the height is unchecked. Those six are all on the rock salt structure. Two that were found later, Cu on Mo₂C and Ag on Ti₂SnC, were missed by 0.1 and 0.2 J/m². The second was calculated to wet fully, so its value is just twice silver's surface energy. The other structures are unchecked, as are films of Sb, Bi and compounds.", "properties": {"work of adhesion": {"bar": "missed, with an error in a change of 1.30 J/m² where at most 0.45 was allowed, on 4 independent changes where 8 were needed", "least_change_taken_as_resolved": "1.5 J/m²"}}}, "work_of_adhesion_J_per_m2": 0.86, "work_to_part_J_per_m2": 2.13, "work_to_part_before_sides_relax_J_per_m2": 2.16, "work_to_part_by_PET_MAD_J_per_m2": 1.86, "given_back_as_sides_relax_J_per_m2": {"film": 0.01, "ceramic": 0.02}, "contact_angle_degrees": 0, "metal_surface_energy_J_per_m2": 0.43, "ceramic_surface_energy_mean_of_both_faces_J_per_m2": 3.41, "first_layer_above_highest_ceramic_atom_angstrom": 3.03, "first_layer_to_nearest_ceramic_atom": {"Sr–Ta": {"least_angstrom": 3.12, "mean_angstrom": 3.29, "film_atoms": 7, "film_atoms_near_the_least": 7, "near_means_within_angstrom": 0.35}, "Sr–C": {"least_angstrom": 4.35, "mean_angstrom": 4.46, "film_atoms": 7, "film_atoms_near_the_least": 7, "near_means_within_angstrom": 0.35}}, "in_the_top_angstrom_of_a_cell_of_the_bare_face": "1 Ta", "area_angstrom2": 108.4, "film_principal_strains": [-0.0142, -0.0142], "angle_as_laid_between_film_shortest_in_plane_bond_and_face_shortest_repeat_degrees": 5.2, "k_mesh": [3, 3, 1], "crystals": ["Ta₂C is indexed in P-3m1, with a = 3.103 Å, c = 4.933 Å, as DFT relaxed it. It started from the Crystallography Open Database's entry 8101059, which PET-MAD relaxed first."], "structure_relaxed_by_PET_MAD": {"cell_angstrom": [[3.103, -10.748, 0.0], [10.86, -2.687, 0.0], [0.0, 0.0, 32.115]], "elements": ["Ta", "Ta", "Ta", "Ta", "Ta", "Ta", "Ta", "Ta", "Ta", "Ta", "Ta", "Ta", "Ta", "C", "C", "C", "C", "C", "C", "C", "C", "C", "C", "C", "C", "C", "Ta", "Ta", "Ta", "Ta", "Ta", "Ta", "Ta", "Ta", "Ta", "Ta", "Ta", "Ta", "Ta", "Ta", "Ta", "Ta", "Ta", "Ta", "Ta", "Ta", "Ta", "Ta", "Ta", "Ta", "Ta", "Ta", "C", "C", "C", "C", "C", "C", "C", "C", "C", "C", "C", "C", "C", "Ta", "Ta", "Ta", "Ta", "Ta", "Ta", "Ta", "Ta", "Ta", "Ta", "Ta", "Ta", "Ta", "Sr", "Sr", "Sr", "Sr", "Sr", "Sr", "Sr", "Sr", "Sr", "Sr", "Sr", "Sr", "Sr", "Sr", "Sr", "Sr", "Sr", "Sr", "Sr", "Sr", "Sr", "Sr", "Sr", "Sr", "Sr", "Sr", "Sr", "Sr"], "positions_angstrom": [[10.861, -9.854, 5.5], [7.758, -9.854, 5.5], [4.656, -9.854, 5.5], [9.31, -7.166, 5.5], [6.207, -7.166, 5.5], [3.104, -7.166, 5.5], [7.758, -4.479, 5.5], [4.656, -4.479, 5.5], [1.553, -4.479, 5.5], [6.207, -1.792, 5.5], [3.104, -1.792, 5.5], [10.861, -4.479, 5.5], [12.413, -12.541, 5.5], [12.412, -10.749, 6.71], [9.309, -10.749, 6.71], [6.206, -10.749, 6.71], [10.861, -8.062, 6.71], [7.758, -8.062, 6.71], [4.655, -8.062, 6.71], [9.309, -5.375, 6.71], [6.206, -5.375, 6.71], [3.104, -5.375, 6.71], [7.758, -2.688, 6.71], [4.655, -2.688, 6.71], [1.552, -2.688, 6.71], [0.001, -0.0, 6.71], [9.308, -8.957, 7.956], [6.206, -8.957, 7.956], [3.103, -8.957, 7.956], [7.757, -6.27, 7.956], [4.654, -6.27, 7.956], [12.411, -8.957, 7.956], [6.206, -3.583, 7.956], [3.103, -3.583, 7.956], [10.86, -6.27, 7.956], [7.757, -11.644, 7.956], [1.551, -0.896, 7.956], [9.308, -3.583, 7.956], [10.86, -11.644, 7.956], [10.866, -9.864, 10.421], [7.753, -9.872, 10.399], [4.654, -9.858, 10.418], [9.323, -7.178, 10.363], [6.19, -7.169, 10.362], [3.093, -7.162, 10.42], [7.764, -4.461, 10.362], [4.642, -4.462, 10.398], [1.56, -4.478, 10.418], [6.204, -1.785, 10.418], [3.105, -1.791, 10.429], [10.883, -4.474, 10.399], [12.422, -12.53, 10.42], [12.416, -10.748, 11.681], [9.313, -10.751, 11.667], [6.204, -10.749, 11.672], [10.861, -8.073, 11.645], [7.752, -8.072, 11.588], [4.65, -8.053, 11.644], [9.327, -5.376, 11.588], [6.205, -5.361, 11.588], [3.105, -5.374, 11.667], [7.774, -2.684, 11.644], [4.661, -2.684, 11.672], [1.558, -2.692, 11.672], [13.969, -13.434, 11.666], [9.271, -8.941, 12.852], [6.208, -8.918, 12.85], [3.122, -8.95, 12.92], [7.762, -6.271, 12.738], [4.695, -6.246, 12.849], [12.4, -8.951, 12.921], [6.248, -3.605, 12.85], [3.119, -3.592, 12.911], [10.828, -6.293, 12.851], [7.761, -11.632, 12.911], [1.543, -0.904, 12.913], [9.318, -3.63, 12.851], [10.864, -11.663, 12.921], [12.633, -13.129, 15.895], [10.243, -9.739, 15.902], [10.866, -17.021, 15.702], [8.39, -13.546, 15.917], [16.856, -12.827, 15.92], [17.479, -20.113, 15.9], [15.105, -16.609, 15.915], [12.857, -15.603, 19.57], [10.417, -12.14, 19.593], [7.983, -8.681, 19.574], [8.661, -15.988, 19.571], [17.071, -15.217, 19.599], [14.63, -11.764, 19.595], [15.304, -19.056, 19.588], [13.08, -18.052, 23.114], [10.642, -14.597, 23.114], [8.204, -11.142, 23.114], [5.766, -7.688, 23.114], [17.291, -17.668, 23.114], [14.853, -14.213, 23.114], [12.415, -10.758, 23.114], [12.637, -13.19, 26.616], [10.199, -9.735, 26.616], [10.864, -17.028, 26.616], [8.426, -13.574, 26.616], [16.848, -12.806, 26.616], [17.513, -20.099, 26.616], [15.075, -16.644, 26.616]]}, "structure_relaxed_by_DFT": {"cell_angstrom": [[3.103, -10.748, 0.0], [10.86, -2.687, 0.0], [0.0, 0.0, 32.115]], "elements": ["Ta", "Ta", "Ta", "Ta", "Ta", "Ta", "Ta", "Ta", "Ta", "Ta", "Ta", "Ta", "Ta", "C", "C", "C", "C", "C", "C", "C", "C", "C", "C", "C", "C", "C", "Ta", "Ta", "Ta", "Ta", "Ta", "Ta", "Ta", "Ta", "Ta", "Ta", "Ta", "Ta", "Ta", "Ta", "Ta", "Ta", "Ta", "Ta", "Ta", "Ta", "Ta", "Ta", "Ta", "Ta", "Ta", "Ta", "C", "C", "C", "C", "C", "C", "C", "C", "C", "C", "C", "C", "C", "Ta", "Ta", "Ta", "Ta", "Ta", "Ta", "Ta", "Ta", "Ta", "Ta", "Ta", "Ta", "Ta", "Sr", "Sr", "Sr", "Sr", "Sr", "Sr", "Sr", "Sr", "Sr", "Sr", "Sr", "Sr", "Sr", "Sr", "Sr", "Sr", "Sr", "Sr", "Sr", "Sr", "Sr", "Sr", "Sr", "Sr", "Sr", "Sr", "Sr", "Sr"], "positions_angstrom": [[10.861, -9.854, 5.5], [7.758, -9.854, 5.5], [4.656, -9.854, 5.5], [9.31, -7.166, 5.5], [6.207, -7.166, 5.5], [3.104, -7.166, 5.5], [7.758, -4.479, 5.5], [4.656, -4.479, 5.5], [1.553, -4.479, 5.5], [6.207, -1.792, 5.5], [3.104, -1.792, 5.5], [10.861, -4.479, 5.5], [12.413, -12.541, 5.5], [12.412, -10.749, 6.71], [9.309, -10.749, 6.71], [6.206, -10.749, 6.71], [10.861, -8.062, 6.71], [7.758, -8.062, 6.71], [4.655, -8.062, 6.71], [9.309, -5.375, 6.71], [6.206, -5.375, 6.71], [3.104, -5.375, 6.71], [7.758, -2.688, 6.71], [4.655, -2.688, 6.71], [1.552, -2.688, 6.71], [0.001, -0.0, 6.71], [9.308, -8.957, 7.956], [6.206, -8.957, 7.956], [3.103, -8.957, 7.956], [7.757, -6.27, 7.956], [4.654, -6.27, 7.956], [12.411, -8.957, 7.956], [6.206, -3.583, 7.956], [3.103, -3.583, 7.956], [10.86, -6.27, 7.956], [7.757, -11.644, 7.956], [1.551, -0.896, 7.956], [9.308, -3.583, 7.956], [10.86, -11.644, 7.956], [10.864, -9.861, 10.439], [7.755, -9.866, 10.423], [4.652, -9.855, 10.432], [9.317, -7.174, 10.406], [6.196, -7.168, 10.405], [3.095, -7.164, 10.439], [7.761, -4.468, 10.406], [4.645, -4.47, 10.423], [1.555, -4.48, 10.432], [6.206, -1.788, 10.433], [3.104, -1.792, 10.434], [10.874, -4.474, 10.423], [12.418, -12.534, 10.439], [12.412, -10.748, 11.701], [9.311, -10.752, 11.677], [6.203, -10.747, 11.671], [10.859, -8.071, 11.665], [7.753, -8.064, 11.628], [4.647, -8.055, 11.664], [9.314, -5.377, 11.628], [6.206, -5.369, 11.628], [3.1, -5.374, 11.677], [7.767, -2.684, 11.665], [4.658, -2.685, 11.671], [1.553, -2.691, 11.671], [13.966, -13.433, 11.677], [9.283, -8.947, 12.879], [6.206, -8.932, 12.876], [3.114, -8.952, 12.928], [7.757, -6.27, 12.825], [4.676, -6.252, 12.878], [12.403, -8.95, 12.928], [6.228, -3.596, 12.876], [3.108, -3.583, 12.916], [10.839, -6.282, 12.877], [7.755, -11.64, 12.916], [1.55, -0.9, 12.916], [9.314, -3.61, 12.88], [10.859, -11.655, 12.928], [12.622, -13.139, 15.961], [10.244, -9.724, 15.96], [10.873, -17.012, 15.948], [8.42, -13.558, 15.968], [16.855, -12.801, 15.969], [17.495, -20.121, 15.96], [15.086, -16.624, 15.969], [12.854, -15.613, 19.578], [10.42, -12.152, 19.579], [7.987, -8.694, 19.578], [8.655, -15.999, 19.578], [17.072, -15.226, 19.582], [14.632, -11.776, 19.579], [15.303, -19.065, 19.579], [13.081, -18.046, 23.114], [10.643, -14.591, 23.114], [8.205, -11.136, 23.114], [5.767, -7.681, 23.114], [17.292, -17.662, 23.114], [14.854, -14.207, 23.114], [12.416, -10.752, 23.114], [12.638, -13.183, 26.616], [10.2, -9.728, 26.616], [10.865, -17.022, 26.616], [8.427, -13.567, 26.616], [16.849, -12.8, 26.616], [17.514, -20.093, 26.616], [15.076, -16.638, 26.616]]}, "work_of_adhesion_is_capped": "The calculated work to part is larger than the metal's own work of cohesion, so the work of adhesion is the latter. The work to part is the interface's, and a margin of under about 0.1 J/m² doesn't settle which would break first.", "run_times": ["search of a film's placings with PET-MAD (106 atoms): 67 s on 16 vCPUs (AMD EPYC).", "r²SCAN+rVV10 relaxation of a slab, 5 runs (28 to 106 atoms): 41 to 275 s each on 16 vCPUs (AMD EPYC, Intel Xeon)."]}